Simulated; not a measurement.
{"formula": "KFeCl4", "space_group": "Pnna", "property": "electronic permittivity and Born charges", "method": {"name": "HSE06 perturbation theory, with the ions held, on the structure from r²SCAN+U+rVV10 (U = 2.5 eV on Fe), in its magnetic order and averaged over that order's domains", "program": "dft", "known_error": "In our tests of HSE06 on 15 magnetic insulators, beside four in which it gave no value or didn't finish, the electronic permittivity was typically 6% from the measured one, and no crystal's mean error was much over 10%, except in two compounds of Eu, whose values were 20 and 51% too high."}, "notes": ["The indices and the reflectance, at normal incidence, hold well below the gap and above the vibrations, and the polarisability is by Clausius and Mossotti's relation. A single permittivity is a mean over directions, and the single index and the reflectance follow from the mean electronic permittivity. The principal indices are listed lowest first, and the birefringence is their spread.", "Tensors have x along a and y in the plane of a and b, and a Born tensor is that of the atom at its site's listed position, with a row for each direction of the field. An element's sites are numbered in the structure's order.", "The structure's stability wasn't tested in HSE06.", "The remaining notes are on the crystal's structure and ground state.", "In our tests on five chlorides and bromides, the gap in r²SCAN with a U was up to 1.5 eV too narrow.", "r²SCAN+U+rVV10 can choose the wrong magnetic order, or give one to a crystal that really has none."], "values": {"electronic_permittivity": 2.75, "refractive_index": 1.66, "principal_refractive_indices": [1.643, 1.651, 1.679], "birefringence": 0.036, "reflectance_below_the_gap": 0.061, "electronic_polarisability_Å3_per_formula_unit": 14.7, "electronic_permittivity_tensor": [[2.82, 0, 0], [0, 2.73, 0], [0, 0, 2.7]], "born_charges_e": [{"site": "K", "mean": 1.26, "tensor": [[1.41, 0, 0], [0, 1.2, -0.26], [0, -0.22, 1.16]]}, {"site": "Fe", "mean": 2.36, "tensor": [[2.57, 0.13, 0], [0.1, 2.31, 0], [0, 0, 2.2]]}, {"site": "Cl1", "mean": -0.93, "tensor": [[-1.4, 0.21, 0.53], [0.23, -0.64, -0.17], [0.54, -0.14, -0.75]]}, {"site": "Cl2", "mean": -0.88, "tensor": [[-0.6, 0.28, 0.12], [0.27, -1.11, -0.46], [0.1, -0.48, -0.93]]}]}, "structure": {"cell": {"a": 7.296, "b": 9.642, "c": 9.531}, "sites": [["K", "4d", 0.1787, 0.25, 0.25], ["Fe", "4c", 0.25, 0, 0.6838], ["Cl", "8e", 0.0086, 0.0455, 0.8165], ["Cl", "8e", 0.1674, 0.679, 0.9468]], "relaxed_in": "r²SCAN+U+rVV10 (U = 2.5 eV on Fe)", "starting_structure": "a calculated one from the Materials Cloud three-dimensional crystals database, as copied in the data set Massive Atomic Diversity"}, "ground_state": {"method": "r²SCAN+U+rVV10", "program": "dft", "energy_above_hull_meV_per_atom": 0, "magnetic_order": "antiferromagnetic"}, "notes_on_the_results": {"notes": ["The remaining notes are on the crystal's structure and ground state.", "The crystal's relaxation began in space group P2_1/c with 24 atoms in the primitive cell, and ended within 0.03 Å of the higher symmetry of space group Pnna."]}, "run_times": {"this_property": ["HSE06 single point (24 atoms, 8 k-points, spin-polarised): 95 s on 16 vCPUs (AMD EPYC).", "HSE06 DFPT permittivity and Born charges with their ground state (24 atoms, 8 k-points, further k-points of its own for the field's response, spin-polarised): 8.6 min on 32 vCPUs (AMD EPYC).", "Together these used 5.0 vCPU-hours."]}}